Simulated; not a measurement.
{"material": "amorphous Si₇₇Zn₂₃ oxide", "nominal_atomic_percent": {"O": 63.9, "Si": 27.8, "Zn": 8.3}, "how_its_cells_were_made": "The learned potential PET-MAD-S 1.6 cooled 6 melts of about 101 atoms (starting temperature 3800 to 4300 K) at 83 to 96 K/ps, with its pressure corrected to DFT's, to 45% of their starting temperature, and then to 300 K in a few ps. VASP, in r²SCAN+rVV10 without spin, then relaxed each glass's atoms and volume at 0 K. Springs kept the hot anions from pairing. So fast a quench leaves more disorder than a real glass has, and the composition may really crystallise or unmix.", "cell": "Number 1 of 6. One cell's values scatter about the glass's.", "atoms_in_the_cell": {"O": 64, "Si": 28, "Zn": 8}, "structure": {"method": "A learned potential's quench, last relaxed in r²SCAN+rVV10 by our DFT code.", "cubic_cell_side_angstrom": 11.235, "positions_angstrom": {"O": [[6.33, 3.42, 8.56], [1.38, 1.85, 9.23], [2.03, 10.78, 2.62], [6.25, 2.78, 4.96], [7.73, 4.51, 6.22], [0.76, 10.69, 10.4], [8.8, 3.27, 9.15], [4.81, 8.55, 0.42], [0.12, 6.65, 4.53], [8.7, 11.03, 0.76], [4.59, 10.42, 2.31], [0.75, 1.52, 0.73], [11.12, 9.73, 5.31], [6.37, 0.84, 0.41], [11.07, 4.38, 3.18], [9.64, 6.08, 10.95], [0.96, 5.71, 0.42], [0.86, 1.7, 6.5], [2.21, 2.79, 3.93], [2.26, 6.45, 2.68], [4.59, 10.29, 6.96], [5.01, 7.8, 2.87], [4.56, 3.79, 3.09], [9.23, 0.17, 4.73], [2.35, 3.6, 7.42], [3.39, 8.92, 5.01], [10.14, 6.76, 2.17], [8.95, 5.64, 4.15], [6.33, 5.29, 4.18], [2.27, 8.55, 10.99], [4.83, 7.7, 6.85], [7.5, 1.0, 9.32], [7.05, 9.86, 10.39], [6.91, 9.31, 1.77], [8.97, 6.15, 8.2], [7.42, 7.07, 5.82], [8.68, 8.87, 4.53], [2.43, 4.0, 1.58], [7.89, 1.97, 6.98], [3.27, 1.16, 7.59], [2.82, 10.17, 8.94], [6.11, 9.23, 5.16], [10.9, 4.92, 6.54], [4.05, 7.63, 9.38], [8.49, 2.45, 0.46], [3.5, 6.22, 0.35], [10.23, 1.33, 10.03], [10.63, 3.71, 11.11], [6.37, 6.65, 8.72], [8.92, 8.38, 0.38], [3.16, 11.03, 0.19], [2.18, 5.83, 6.03], [4.28, 4.36, 5.66], [0.1, 5.3, 9.15], [4.05, 5.49, 7.96], [5.06, 0.16, 9.33], [7.93, 1.36, 2.7], [3.64, 1.64, 1.97], [8.89, 2.74, 4.69], [10.26, 9.99, 2.73], [7.63, 6.21, 1.38], [0.1, 7.15, 7.23], [10.68, 1.73, 3.16], [7.95, 9.24, 7.14]], "Si": [[7.69, 5.69, 5.1], [9.89, 9.93, 4.27], [3.17, 3.0, 2.69], [1.94, 2.07, 7.71], [4.67, 9.05, 5.93], [2.27, 10.09, 10.46], [7.52, 2.38, 8.51], [7.82, 1.12, 1.11], [7.56, 8.72, 5.68], [10.51, 5.87, 7.87], [3.21, 4.8, 6.78], [5.31, 9.06, 1.88], [9.02, 6.87, 0.99], [3.29, 0.05, 1.82], [6.42, 0.12, 10.15], [0.61, 6.21, 5.98], [10.41, 5.84, 3.46], [4.84, 6.88, 8.22], [3.95, 11.06, 8.2], [7.92, 9.62, 0.54], [9.18, 1.45, 3.74], [2.31, 5.64, 1.33], [10.99, 5.27, 10.72], [3.66, 7.69, 10.92], [0.55, 1.07, 10.42], [5.3, 4.01, 4.49], [9.51, 2.68, 10.48], [7.67, 2.93, 5.73]], "Zn": [[0.29, 0.0, 2.14], [7.87, 7.8, 8.26], [3.06, 7.76, 3.66], [6.24, 6.47, 2.5], [7.33, 5.02, 8.44], [0.45, 0.02, 5.97], [0.46, 2.93, 4.55], [0.28, 3.11, 1.74]]}}, "density": {"method": "The volume that VASP's r²SCAN+rVV10 gave after the learned potential's quench.", "known_error": "It was 4% from the measured density (root mean square) in 45 oxide glasses and dense films.", "g_per_cm3": 2.73}, "thermal_conductivity": {"method": "Calculated by the harmonic theory of Allen and Feldman, in r²SCAN+rVV10 without spin, by our plane-wave PAW DFT code. That relaxed the cell's atoms again at its volume, to 0.003 eV/Å, and found its force constants by perturbation theory, at 500 eV and Γ. They were interpolated to 4×4×4 wavevectors, with the long-ranged forces of the Born charges. A mode's diffusivity sums its couplings to the others by the heat flux, and we gave that sum's delta function a Gaussian's standard deviation of 1.4 meV, which is four spacings of the lower half of the modes. The modes have Bose–Einstein statistics, and the structure is frozen at every temperature. Anharmonicity, the long free paths of sound waves, any electrons' heat and a film's interfaces are left out.", "known_error": "It usually reads low, and it failed its check on films. For about 55 bulk oxide glasses at room temperature, it gave a median 0.8 of the measured value, and 0.65 to 1.1 for eight in ten. About a quarter of those were measured as diffusivities, which we multiplied by our own heat capacities. For 19 oxide and nitride films the median was 0.8 too, but that range was 0.5 to 1.6, and it predicted the changes between one laboratory's films no better than assuming none. In–Zn and In–Ga–Zn oxides read 0.45 to 0.75, and no oxide of Hf or Zr could be checked. Other temperatures are nearly unchecked, and the cold values can be much lower still, as Si₃N₄'s was at 100 K.", "at_300_k_w_per_m_k": 0.812, "along_x_y_and_z_at_300_k_w_per_m_k": [0.834, 0.782, 0.82], "by_temperature_w_per_m_k": {"100 K": 0.427, "150 K": 0.576, "200 K": 0.68, "250 K": 0.755, "300 K": 0.812, "400 K": 0.891, "500 K": 0.941, "600 K": 0.974}}, "dielectric_response": {"method": "Perturbation theory in r²SCAN+rVV10 by our DFT code, on a shifted 2×2×2 mesh, with the ions' part from the harmonic modes at Γ. One soft mode can dominate that part in a cell.", "known_error": "These weren't themselves checked against measurements. In 356 oxide cells both constants were a median 2% above those of a method in VASP, whose static constant erred by about 25% against measured oxides. That one was 1.6 to 1.8 times too high for five of nine films with much La or Zr, and only 0.4 to 0.6 of the four highest measured constants, those of Nb₂O₅, SrTa₂O₆, LaLuO₃ and a bismuth borate.", "electronic_dielectric_constant": 2.37, "static_dielectric_constant": 5.4, "mean_born_charges_e": {"O": -1.63, "Si": 3.18, "Zn": 1.91}}, "run_times": ["r²SCAN+rVV10 relaxation, perturbation theory with a field and Allen–Feldman sums in our DFT code (100 atoms): 459 s on 16 vCPUs (AMD EPYC)."]}